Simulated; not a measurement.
{"formula": "Ti3TaIr2", "space_group": "P4/mmm", "property": "Mössbauer parameters", "of": {"nucleus": "193Ir"}, "method": {"name": "r²SCAN", "program": "dft", "known_error": "These runs use's own PAW data, which differ from the ground state's."}, "notes": ["Spin–orbit coupling is left out, which can move the gradients at and beside Ta and Ir. In our tests it moved some heavy elements' by next to nothing, and Bi's in Bi₂Se₃ by over half."], "structure": {"cell": {"a": 3.124, "c": 9.604}, "sites": [["Ti", "1a", 0, 0, 0], ["Ti", "2g", 0, 0, 0.3223], ["Ta", "1d", 0.5, 0.5, 0.5], ["Ir", "2h", 0.5, 0.5, 0.1568]], "relaxed_in": "r²SCAN", "starting_structure": "a calculated one from the Alexandria database"}, "values": {"sites": {"Ir": {"isomer_shift_mm_per_s": 1.34, "quadrupole_splitting_mm_per_s": -2.92, "Vzz_1e21_V_per_m2": -18.9, "asymmetry": 0, "Vzz_axis": "along c"}}}, "ground_state": {"method": "r²SCAN", "program": "dft", "energy_above_hull_meV_per_atom": 85, "magnetic_order": "none"}, "notes_on_the_results": {"notes": ["The parameters are for atoms at rest. Velocities are for the γ ray of 73 keV. The splitting has the sign of eQVzz, for the ground level's tabulated quadrupole moment Q of +751 mb (Stone, IAEA, INDC(NDS)-0833, 2021).", "By Löwdin's projections in the DFT code, Ir's d orbitals hold 8.01 electrons, and dxy + dx²−y² − (dxz + dyz)/2 − dz² is +0.02, with z along the axis of Vzz. These counts move charge from anions to cations, so they compare only between sites with like neighbours, and to about 0.03 electron. A positive imbalance makes Vzz more positive, but uneven p orbitals, which aren't counted, often outweigh it.", "The isomer shift is against Ir metal, from the density at the nucleus by a straight line that is fitted to the measured shifts of 7 sites. So few sites make the known error itself unsure, and five of them are complex ions, which we calculated in salts of our own choice."]}, "run_times": {"this_property": ["r²SCAN single point with electric field gradients (6 atoms, 4,056 k-points): 1.7 min on 4 vCPUs (Intel Xeon).", "r²SCAN single point with electric field gradients on a coarser k-mesh as a check (6 atoms, 2,000 k-points): 68 s on 4 vCPUs (Intel Xeon).", "r²SCAN single point (6 atoms, 968 k-points): 14 s on 4 vCPUs (Intel Xeon).", "Together these used 12 vCPU-minutes."]}}